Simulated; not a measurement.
{"formula": "CuO", "space_group": "P4_2/mmc", "property": "electric field gradients and quadrupole couplings", "method": {"name": "r²SCAN", "program": "dft", "known_error": "In our tests on 74 crystals, none a known magnet or with a U, 83 quadrupole couplings lay typically 10% from the measured ones, but small ones can be far off, and in four salts with nearly degenerate d orbitals Fe's Mössbauer splittings were mostly 1.6 to 3 times too large."}, "notes": ["The gradients are for atoms at rest. Vzz is the tensor's principal value of largest size. A coupling is the size of eQVzz/h, for the isotope's tabulated quadrupole moment Q (Stone, IAEA, INDC(NDS)-0833, 2021).", "The gradients are those of the magnetic state, whose order, uneven filling of the orbitals or slight distortion can give a site a gradient or an asymmetry that the structure's symmetry forbids. Where it makes a site's atoms differ, the largest is given. An NQR line leaves out the hyperfine field of that order, which would split it.", "The remaining notes are on the crystal's structure and ground state.", "A real form can lie above another if it is made at high pressure or temperature. DFT can also misrank two forms, as r²SCAN puts rutile above anatase, and hcp Co above bcc.", "r²SCAN binds monovalent Cu in oxides too weakly against divalent Cu and the metal, by about 0.1 eV for each Cu atom in our test against measurement. So it makes Cu₂O unstable against CuO and Cu, though the real one is stable.", "r²SCAN can choose the wrong magnetic order, or give one to a crystal that really has none."], "caution": "Some of these results are doubtful; see the notes after them.", "structure": {"cell": {"a": 2.894, "c": 5.141}, "sites": [["Cu", "2c", 0, 0.5, 0], ["O", "2e", 0, 0, 0.25]], "relaxed_in": "r²SCAN", "starting_structure": "a measured one from the Crystallography Open Database"}, "values": {"sites": {"Cu": {"Vzz_1e21_V_per_m2": 1.25, "asymmetry": 0.63, "Vzz_axis": "along c", "isotope": "63Cu", "quadrupole_coupling_size_MHz": 6.63, "highest_NQR_line_MHz": 3.53}, "O": {"Vzz_1e21_V_per_m2": -0.6, "asymmetry": 0.84, "isotope": "17O", "quadrupole_coupling_size_MHz": 0.371, "highest_NQR_line_MHz": 0.101}}}, "ground_state": {"method": "r²SCAN", "program": "dft", "energy_above_hull_meV_per_atom": 9, "magnetic_order": "antiferromagnetic"}, "notes_on_the_results": {"notes": ["By Löwdin's projections, Cu's d orbitals hold 9.32 electrons, and dxy + dx²−y² − (dxz + dyz)/2 − dz² is +0.23, with z along the axis of Vzz. These counts move charge from anions to cations, so they compare only between sites with like neighbours, and to about 0.03 electron. A positive imbalance makes Vzz more positive, but uneven p orbitals, which aren't counted, often outweigh it.", "Where the asymmetry is near 1, Vzz's sign and axis say little.", "The remaining notes are on the crystal's structure and ground state.", "Its volume ends 6% larger than in the measured structure from which it began, which is beyond the usual error.", "The crystal's relaxation began in space group C2/c with 4 atoms in the primitive cell, and ended within 0.03 Å of the higher symmetry of space group P4_2/mmc.", "The crystal lies 9 meV per atom above another structure of this formula, one from the Materials Project in space group C2/c. That structure was calculated in its measured magnetic order, which our search of orders doesn't reach.", "Without a U, the gap in r²SCAN of a compound with moments on an open d shell can be several times too narrow."]}, "run_times": {"this_property": ["r²SCAN single point with electric field gradients (8 atoms, 512 k-points, spin-polarised): 22 s on 16 vCPUs (AMD EPYC).", "r²SCAN single point (8 atoms, 512 k-points, spin-polarised): 28 s on 16 vCPUs (Intel Xeon).", "Together these used 13 vCPU-minutes."]}}